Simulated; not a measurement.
{"formula": "Hf4AuIn", "space_group": "P4/mmm", "property": "relaxed structure and formation energy", "method": {"name": "r²SCAN", "program": "dft", "known_error": "On alloys and other crystals with few anions or none in our tests, it missed measured formation enthalpies by 0.05 eV per atom and volumes by 1.5% on average. Its competing phases and elements may have used any of our builds. Put on one zero, their energies agreed within 0.13 meV per atom in nine of ten, but about one magnetic run in fifty ended in another state."}, "notes": ["A learned potential took the relaxation's first steps, and DFT finished it. No distortion of lower symmetry was looked for, except any that an order of spins or orbitals brings, so the crystal may be unstable against one.", "The values with spin–orbit coupling rest on a further run, with no atom moved. All the others leave it out.", "The hull is built from a list of measured and predicted phases of these elements, in the same method. Most of those were relaxed by a learned potential and then loosely by DFT, which in a few left the potential's cell as it was.", "In our tests the cohesive energies of 22 transition metals missed by 0.4 eV per atom on average, and a compound carries its elements' errors in proportion.", "The states at the Fermi level are averaged over about 0.1 eV.", "A label such as Hf1 counts that element's sites, in the structure's order.", "The formation energy is relative to hcp Hf, fcc Au and tetragonal In.", "Our list of phases has no other structure of this formula, so none was compared."], "structure": {"cell": {"a": 3.165, "c": 12.716}, "sites": [["Hf", "2g", 0, 0, 0.319], ["Hf", "2h", 0.5, 0.5, 0.1528], ["Au", "1a", 0, 0, 0], ["In", "1d", 0.5, 0.5, 0.5]], "relaxed_in": "r²SCAN", "before_relaxation": {"source": "a calculated one from the Alexandria database", "space_group": "P4/mmm", "cell": {"a": 3.171, "c": 12.828}, "sites": [["Hf", "2g", 0, 0, 0.3181], ["Hf", "2h", 0.5, 0.5, 0.1538], ["Au", "1a", 0, 0, 0], ["In", "1d", 0.5, 0.5, 0.5]]}}, "values": {"formation_energy_eV_per_atom": -0.331, "energy_above_hull_meV_per_atom": 9, "cohesive_energy_eV_per_atom": 5.54, "band_gap_eV": 0.0, "states_at_fermi_level_per_eV_per_atom": 0.55, "unenhanced_sommerfeld_coefficient_mJ_per_K2_per_mol_of_atoms": 1.29, "density_g_per_cm3": 13.38, "volume_Å3_per_atom": 21.22, "magnetic_order": "none", "formation_energy_with_spin_orbit_eV_per_atom": -0.341, "band_gap_with_spin_orbit_eV": 0.0, "states_at_fermi_level_with_spin_orbit_per_eV_per_atom": 0.56, "dimensions_of_bonding": 3, "is_polar": false, "nearest_neighbours_Å": {"Hf–Au": 2.96, "Hf–Hf": 3.08, "In–In": 3.16}, "neighbours": {"Hf1": "8 Hf (4 at 3.08 and 4 at 3.16 Å) and 4 In at 3.21 Å [cuboctahedron]", "Hf2": "4 Au at 2.96 Å and 8 Hf (4 at 3.08 and 4 at 3.16 Å) [cuboctahedron]", "Au": "8 Hf at 2.96 Å and 4 Au at 3.16 Å [cuboctahedron]", "In": "4 In at 3.16 Å and 8 Hf at 3.21 Å [cuboctahedron]"}, "lowest_mixture_of_other_formulas": [{"formula": "Hf2Au", "space_group": "I4/mmm", "share_of_atoms": 0.5, "formation_energy_eV_per_atom": -0.461, "structure_is_from": "the Materials Project"}, {"formula": "Hf2In", "space_group": "I4/mmm", "share_of_atoms": 0.5, "formation_energy_eV_per_atom": -0.22, "structure_is_by_analogy": true}], "energy_above_that_mixture_meV_per_atom": 9}, "notes_on_the_results": {"notes": ["No lower state came from starting with parallel spins."]}, "run_times": {"relaxation_and_ground_state": ["The learned potential PET-MAD, first guess at the structure, which DFT may not use (6 atoms): 12 s on 4 vCPUs (AMD EPYC).", "r²SCAN single point, 5 runs (6 atoms): from 9 s (256 k-points, light settings) to 16 s (256 k-points, spin-polarised, light settings) on 4 vCPUs (AMD EPYC), summing to 65 s.", "r²SCAN relaxation (6 atoms, 288 k-points, 7 steps): 23 s on 4 vCPUs (AMD EPYC).", "r²SCAN single point with band energies (6 atoms, 324 k-points, bands at 198 k-points): 18 s on 4 vCPUs (AMD EPYC).", "r²SCAN single point with density of states (6 atoms, 243 k-points, 1,944-point k-mesh for the density of states): 14 s on 4 vCPUs (AMD EPYC).", "r²SCAN+SOC single point with density of states (6 atoms, 243 k-points, 1,944-point k-mesh for the density of states): 23 s on 16 vCPUs (AMD EPYC).", "Together these used 15 vCPU-minutes."]}}